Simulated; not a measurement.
{"step": "the O vacancy + H₂ → 2 H on its cations", "site": "a vacancy of O", "place": "1.4 Å into the amorphous Al₂O₃ from interface 1, β-Ga₂O₃(-201) under amorphous Al₂O₃", "stack": "amorphous Al₂O₃ on β-Ga₂O₃(-201)", "series": ["the reactions of one O vacancy (at O264, a vacancy of O) in a stack of amorphous Al₂O₃ on β-Ga₂O₃(-201), by the reagent", "the step the O vacancy + H₂ → 2 H on its cations, at the O vacancy of amorphous Al₂O₃ in a stack of amorphous Al₂O₃ on β-Ga₂O₃(-201), by its depth at interface 1, β-Ga₂O₃(-201) under amorphous Al₂O₃"], "model": "The clean cell has 270 atoms and is 10.6 × 10.6 Å in the plane. It repeats 14 Å of β-Ga₂O₃ and 11 Å of amorphous Al₂O₃, with no vacuum. The periodic stack has 14 Å of β-Ga₂O₃(-201), at its own lattice, and 11 Å of amorphous Al₂O₃, with two abrupt interfaces and no hydrogen. The glass was melted and quenched between the crystal's faces, with springs to keep the crystal whole, on the learned potential NEP89, and then annealed on the learned potential PET-MAD, while a restraint kept the layers from polarising along the normal. This one was chosen from 8 that r²SCAN relaxed, by their energies, gaps, built-in fields and odd coordinations. r²SCAN aged it by keeping whichever of 350 local disturbances lowered it, and relaxed its atoms and its period. It keeps a mean in-plane tension of 4 GPa, the interfaces' own included. It is one model of many possible local structures. The Al₂O₃ has partly ordered, following the crystal, with its O in five planes, so it is no true glass, though its band edges are taken as the glass's.", "method": "Plane-wave PAW DFT in our DFT code, with waves that fade out about a cutoff of 510 eV and end at 561, the one k-point (¼, ¼, ¼) and 0.01 eV of Gaussian smearing. A model of springs sketched routes for this step, with its possible partners and the sides from which they meet. PET-MAD and another learned potential followed those, and proposed 5 routes. The meta-GGA r²SCAN took a single point at each one's top, and relaxed the ends of the lowest 3, with all atoms free in a fixed lattice. It ran a climbing-image nudged elastic band of five inner images on 1 of them. The values in the screened hybrid HSE06, the double range-separated hybrid HISS, r²SCAN+rVV10 and the GGA RPBE are single points on r²SCAN's structures. The periodic images of each stage's fitted dipole are removed by this study's own model of layered dielectrics. Every functional's start, top and end were solved with a search for lower electronic states. This is one step at one site of one model, and another mechanism can be lower. The energies have no vibrations, tunnelling or temperature.", "known_errors": "Against 10 measured activation energies of H₂'s reaction with dangling bonds and of the H's loss, with zero-point terms, HSE06 was 0.35 eV off on average (16% of their size). That missed our marks, but beat predicting no change between like cases. The others' mean misses were: HISS 0.36 eV (17%), r²SCAN 0.39 eV (18%). At the Si and Ge of a channel, its barriers counted from H₂ in the gas were on average 0.33 eV too low (21%), and its energies to free an H atom 0.48 eV too high (18%). Some of the measured barriers count from H₂ dissolved in the oxide, which could move that first error by 0.1 eV (6%) either way. Those are all in Si, SiGe, SiC or SiO₂, and no other material's, passivant's or step's energy was checked. In 162 cases drawn at random, a wider search from another seed found a top over 0.1 eV lower in r²SCAN for 11, by up to 1.05 eV (65% of its barrier). In 124 cases, VASP's r²SCAN barrier on the same structures differed by 0.01 eV on average (0.9%). A site alone was relaxed once from the clean stack's structure, with no search for lower forms. ", "notes": ["The hybrids' values are single points on r²SCAN's path.", "In HSE06, HISS, r²SCAN, r²SCAN+rVV10 and RPBE the start has two electrons in the stack's own bands, or on atoms further from the site. Its energy then may depend on this thin cell, so no barrier or reaction energy uses it.", "In HSE06, HISS, r²SCAN, r²SCAN+rVV10 and RPBE the top has an electron in the stack's own bands, or on atoms further from the site. Its energy then may depend on this thin cell, so no barrier or reaction energy uses it."], "conventions": "The reaction energy is the end's less the start's. Each is this route's own local minimum, with the reactants or the products side by side, and their lowest form can lie well under it. Atoms keep their numbers in the clean stack, but for added ones and the site's own H, which follow those, and z runs across the layers. Each near atom is given in one periodic image, so a bond may cross the cell's edge. An IAO charge is an atom's charge in our DFT code's intrinsic atomic orbitals.", "bonds_in_r²SCAN": {"broken": ["O148–Al182", "Al175–O211", "Al179–O261", "Al193–O221", "H271–H272"], "formed": ["Al175–O261", "Al179–H271", "Al182–H272", "Al193–H271"]}, "eV over the neutral site alone and H₂ in the gas": {"end": {"HSE06": -0.6, "HISS": -1.0, "r²SCAN": -0.65, "r²SCAN+rVV10": -0.7, "RPBE": 0.4}}, "paths": {"r²SCAN": {"note": "These energies are of the electronic state that the band followed. With the atoms unmoved, the search for lower states lowered the top by 0.24 eV. Only the start, top and end were searched.", "distance_along_it_angstrom": [0.0, 1.01, 1.93, 2.75, 3.63, 4.24, 5.06], "uncorrected_energy_eV": [0.0, 0.04, 0.49, -1.77, -2.33, -2.27, -2.37], "lengths_angstrom": {"O148–Al182": [2.01, 2.0, 2.09, 2.66, 3.14, 3.17, 3.16], "Al175–O211": [2.02, 2.34, 2.6, 2.62, 2.76, 2.72, 2.79], "Al175–O261": [2.73, 2.15, 1.93, 1.85, 1.81, 1.81, 1.77], "Al179–O261": [1.85, 1.98, 2.07, 2.08, 1.89, 2.32, 2.76], "Al179–H271": [2.16, 2.23, 2.03, 1.71, 1.66, 1.67, 1.69], "Al179–H272": [2.27, 2.32, 2.64, 2.78, 2.81, 2.55, 1.99], "Al182–H271": [2.74, 2.75, 2.87, 2.78, 2.74, 2.71, 2.82], "Al182–H272": [2.88, 3.03, 2.28, 1.53, 1.54, 1.56, 1.6], "Al193–O221": [1.94, 1.99, 2.03, 2.06, 1.96, 2.28, 2.68], "Al193–H271": [2.54, 2.43, 2.18, 1.75, 1.63, 1.64, 1.6], "H271–H272": [0.76, 0.76, 0.87, 1.54, 1.75, 1.77, 1.81]}}}, "hydrogen's_vibrations_in_r²SCAN": {"moving_atoms_with_all_others_held": ["H271", "H272"], "harmonic_modes_per_cm": {"start": [184, 439, 552, 624, 766, 4132], "top": [317, 345, 527, 765, 887, 2240], "end": [740, 853, 920, 1209, 1777, 2151]}, "note": "The top's unstable mode needs atoms that are held here, so it isn't among these, and the top's zero-point term keeps a mode too many.", "zero_point_energy_to_add_eV": {"barrier": {"H": -0.1, "D": -0.071}, "reverse_barrier": {"H": -0.159, "D": -0.113}, "reaction_energy": {"H": 0.059, "D": 0.042}}}, "electrons_in_HSE06": {"gap of β-Ga₂O₃, eV": 4.19, "start": {"iao_charges": {"H271": 0.0, "H272": 0.1, "Al182": 1.31, "Al179": 1.27, "Al193": 1.3}}, "top": {"iao_charges": {"H271": -0.07, "H272": -0.06, "Al182": 1.3, "Al179": 1.18, "Al193": 1.18}, "hirshfeld_spins": {"H272": 0.2, "Al193": 0.14, "Al179": 0.13, "H271": 0.12}}, "end": {"iao_charges": {"H271": -0.27, "H272": -0.26, "Al182": 1.21, "Al179": 1.21, "Al193": 1.23}, "localised orbitals over the valence edge of β-Ga₂O₃": [{"eV": 1.09, "spin": "both", "filling": 1.0, "largest_shares": {"H272": 0.28, "H271": 0.25, "O261": 0.08, "O137": 0.05}}]}}, "ends_in_r²SCAN": {"start": [{"atom": "H271", "bonds_angstrom": {"H272": 0.757}}, {"atom": "H272", "bonds_angstrom": {"H271": 0.757}}, {"atom": "Al182", "bonds_angstrom": {"O223": 1.784, "O126": 1.791, "O256": 1.814, "O148": 2.015}, "bond_angles_degrees": [85.6, 90.8, 105.0, 112.3, 112.5, 147.2]}, {"atom": "Al179", "bonds_angstrom": {"O210": 1.839, "O261": 1.847, "O269": 1.884, "O233": 1.884, "O251": 1.965}}, {"atom": "Al193", "bonds_angstrom": {"O232": 1.812, "O261": 1.824, "O246": 1.852, "O221": 1.939, "O266": 2.099}}], "end": [{"atom": "H271", "bonds_angstrom": {"Al193": 1.597, "Al179": 1.691}, "bond_angles_degrees": [135.4]}, {"atom": "H272", "bonds_angstrom": {"Al182": 1.601}}, {"atom": "Al182", "bonds_angstrom": {"H272": 1.601, "O256": 1.775, "O126": 1.779, "O223": 1.797}, "bond_angles_degrees": [93.2, 98.0, 108.9, 114.8, 116.0, 124.7]}, {"atom": "Al179", "bonds_angstrom": {"H271": 1.691, "O233": 1.858, "O251": 1.894, "O269": 1.906, "O210": 1.951}}, {"atom": "Al193", "bonds_angstrom": {"H271": 1.597, "O232": 1.837, "O261": 1.848, "O246": 1.884, "O266": 2.038}}]}, "near_atoms_in_r²SCAN_angstrom": {"start": {"H272": [0.03, 0.5, -0.05], "H271": [0.02, 0.11, 0.6], "Al182": [1.87, -1.69, -0.32], "O126": [1.08, -1.13, -1.83], "O137": [0.39, 1.67, -1.83], "O136": [-1.76, -0.41, -1.81], "O223": [2.54, -0.34, 0.64], "Al179": [0.25, 1.97, 1.67], "O256": [0.59, -2.6, 0.58], "Al193": [-2.04, -0.31, 2.03], "Ga51": [-0.23, 0.15, -2.87], "O221": [-2.26, -1.83, 0.83], "O251": [1.89, 2.3, 0.63], "O233": [-0.86, 3.1, 0.65], "Ga56": [-0.78, 2.94, -1.23], "O266": [-3.13, 0.9, 0.7], "Al180": [3.06, 1.2, -0.11], "O269": [1.31, 0.95, 2.84], "O246": [-1.03, -1.37, 3.16], "O261": [-1.36, 1.35, 2.34], "O148": [3.56, -1.78, -1.42], "Al152": [-2.67, 2.61, 1.56], "O210": [0.71, 3.46, 2.64], "O143": [1.62, -3.85, -1.63], "O232": [-3.65, -0.46, 2.85], "O244": [3.14, -3.38, 0.66], "Al154": [2.53, 3.78, 1.45], "Al186": [1.71, 2.48, 3.75], "Ga59": [3.4, -3.65, -1.17], "Al194": [-4.81, 0.51, 1.62], "Al181": [-0.27, 4.79, 1.66], "O211": [-2.07, 4.04, 2.75], "Al175": [-2.31, 2.87, 4.39], "Al190": [-3.73, -0.19, 4.61]}, "top, those over 0.1 Å from the start": {"H272": [0.0, 0.0, 0.0], "H271": [-0.31, 0.26, 0.77], "Al182": [1.71, -1.46, -0.33], "O126": [1.03, -1.1, -1.91], "Al179": [0.16, 1.98, 1.73], "Al193": [-2.02, -0.18, 2.05], "O233": [-0.94, 2.98, 0.64], "O266": [-3.05, 0.95, 0.75], "O261": [-1.63, 1.7, 2.73], "Al152": [-2.71, 2.77, 1.57], "Ga59": [3.31, -3.6, -1.12], "Al181": [-0.35, 4.9, 1.68], "O211": [-2.03, 4.38, 2.47], "Al175": [-2.23, 2.58, 4.34]}, "end, those over 0.1 Å from the start": {"H272": [0.34, 0.41, 0.0], "H271": [-0.67, 0.47, 1.5], "Al182": [1.09, -1.0, -0.15], "O137": [0.41, 1.76, -2.01], "Al179": [0.37, 1.81, 1.42], "O256": [0.51, -2.53, 0.52], "Al193": [-2.0, 0.11, 2.31], "O221": [-2.33, -1.96, 0.64], "O251": [1.98, 2.3, 0.56], "O233": [-0.88, 2.93, 0.62], "O266": [-3.06, 0.98, 0.81], "O246": [-1.1, -1.26, 3.24], "O261": [-1.93, 1.84, 2.95], "O148": [3.78, -1.73, -1.63], "Al152": [-2.78, 2.81, 1.67], "O210": [0.66, 3.39, 2.52], "O143": [1.61, -3.89, -1.73], "O232": [-3.67, -0.33, 2.93], "O244": [3.17, -3.49, 0.69], "Al186": [1.61, 2.46, 3.7], "Ga59": [3.29, -3.43, -1.12], "O211": [-2.08, 4.44, 2.41], "Al175": [-2.36, 2.6, 4.49], "Al190": [-3.81, -0.26, 4.7]}}, "run_times": ["r²SCAN relaxation in our DFT code (270 atoms): 60 s on 16 vCPUs (AMD EPYC).", "r²SCAN single point with a search for lower states in our DFT code, 5 runs (269 to 271 atoms): 108 to 1,773 s each on 16 vCPUs (AMD EPYC, Intel Xeon).", "sketches of the reaction's routes from a model of springs: 5 s on 2 vCPUs (Intel Xeon).", "searches for saddles and their ends with a learned potential, and not DFT (271 atoms): 49 s on one shared H100.", "r²SCAN single point in our DFT code, 5 runs (271 atoms): 47 to 298 s each on 16 vCPUs (AMD EPYC, Intel Xeon, Intel Xeon Platinum 8488C).", "r²SCAN relaxation of a reaction's end in our DFT code, 9 runs (269 to 271 atoms): 119 to 510 s each on 16 vCPUs (AMD EPYC, AMD EPYC 9755, Intel Xeon, Intel Xeon 6975P-C).", "search of the reaction's routes with the learned potential PET-MAD (271 atoms): 1,526 s on 16 vCPUs (AMD EPYC).", "r²SCAN elastic band in our DFT code (271 atoms): 1,627 s on 16 vCPUs (AMD EPYC).", "HSE06 single point with a search for lower states in our DFT code (271 atoms): 1,333 s on 32 vCPUs (AMD EPYC 9755).", "HSE06 single point with a search for lower states in our DFT code, 4 runs (269 to 271 atoms): 35 to 39 s each on one H100.", "HISS single point with a search for lower states in our DFT code, 5 runs (269 to 271 atoms): 49 to 60 s each on one H100.", "RPBE single point with a search for lower states in our DFT code, 5 runs (269 to 271 atoms): 82 to 373 s each on 16 vCPUs (AMD EPYC, Intel Xeon).", "r²SCAN+rVV10 single point with a search for lower states in our DFT code, 5 runs (269 to 271 atoms): 162 to 400 s each on 16 vCPUs (AMD EPYC 9755, Intel Xeon).", "r²SCAN displacements of hydrogen in our DFT code, 3 runs (271 atoms): 477 to 1,375 s each on 16 vCPUs (Intel Xeon)."]}